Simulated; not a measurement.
{"title": "HF breaking the Si–O back bond of (*O)₂SiF(OH), with a second HF as the proton's relay, on α-quartz SiO₂(0001) with 9.7 geminal silanols per nm²", "sort": "cleavage of a back bond", "process": "chemical etching, by neutral molecules or atoms in a vacuum, with no ions, light or solvent", "equation": "(*O)₂SiF(OH) + HF(g) + HF(g) → (*O)SiF₂(OH) + *OH + HF(g)", "notation": "A star marks an atom that is bound to the rest of the solid, a dot a dangling bond, and (g) one molecule or atom in the gas.", "surface": "α-quartz SiO₂(0001) with 9.7 geminal silanols per nm². On the reacting Si atom, F took the place of OH.", "molecules": ["HF, hydrogen fluoride"], "series": [{"series": "A molecule breaks one of a surface atom's bonds (the etchant: HF; the surface: α-quartz SiO₂(0001) with 9.7 geminal silanols per nm²; the site: 1; the bond: to *O (a back bond); the atom's end groups: F(OH); the atom's bonds to the solid: 2)", "what_changes": "the proton's relay", "here": "HF"}, {"series": "A molecule breaks one of a surface atom's bonds (the etchant: HF; the proton's relay: HF; the surface: α-quartz SiO₂(0001) with 9.7 geminal silanols per nm²; the site: 1; the bond: to *O (a back bond); the atom's bonds to the solid: 2)", "what_changes": "the atom's end groups", "here": "F(OH)"}, {"series": "A molecule breaks one of a surface atom's bonds (the etchant: HF; the proton's relay: HF; the atom's end groups: F(OH); the atom's bonds to the solid: 2; the kind of bond: one to the solid)", "what_changes": "the surface and its site", "here": "α-quartz SiO₂(0001) with 9.7 geminal silanols per nm²; site 1; (*O)₂SiF(OH); bond to *O (a back bond)"}], "method": {"slab": "The slab was cut from the bulk crystal, with five planes of Si. Its lowest layers are held at the bulk's places, and their cut bonds are capped with OH. Its top was annealed with the learned potential PET-MAD-S 1.6, and r²SCAN+rVV10 then chose among several forms. For this record DFT relaxed all but the 56 held atoms of the slab's 146 (Si₃₅H₂₇O₈₃F), in a periodic cell of 12.88 by 12.88 Å at 120° (1.44 nm²) that is 27.5 Å high.", "dft": "Plane-wave PAW DFT, with a cutoff of 570 eV (around which the plane waves fade out), the Γ point alone, Gaussian smearing of 0.01 eV and a dipole correction. Each gas is one molecule in a box, at the same cutoff. Structures were converged on r²SCAN+rVV10's own forces, to 0.03 eV/Å unless a doubt says otherwise, by our optimiser, in which a learned potential only chooses the next point. Each energy is then a single point with a search for lower electronic states, magnetic ones included. The values in HSE06-D3(BJ), rev-vdW-DF2, RPBE and ωB97M-V are such single points on r²SCAN+rVV10's structures, and not those methods' own minima or saddles. RPBE has no dispersion term, so can put a state that dispersion binds, as it does a large adsorbed molecule, far too high.", "search": "Paths were searched with the potential PET-MAD (PET-MAD-S 1.6, learned from r²SCAN without spin), with D3(BJ) added. From 2 choices of reacting atoms it relaxed 155 poses with the bonds half made, tried to climb from 5 of them to saddles, and drove the bonds from 16 other starts, and found 11 paths, repeats included. 7 of the lowest paths were then tried in DFT. Those counts are of one of this case's two tries. Each saddle has a negative curvature in DFT, and was followed down on both sides. A lower path, or another reaction altogether, may exist. Any barrier between the gas and the path's start wasn't searched for in DFT. Beside those counts, a second search from 23 new starts, with another learned potential, offered DFT two further paths. The lowest product was also sought by a second search, from new starts. Adsorbed forms were then sought again, by 236 relaxations on PET-MAD, this time also keeping those in which a proton passes to a base. DFT relaxed none of the new forms. ", "clusters": "A value “on a cluster” is the slab's in ωB97M-V, plus the named method's less ωB97M-V's on H13F3O6Si4, which is cut from each structure around the reacting atoms, with H on its 8 cut bonds. A gas is its own cluster. Those runs are the DFT code's, all-electron and scalar-relativistic, with the functionals in x2c-TZVPPall with added diffuse functions, and with no counterpoise correction. CCSD(T) is on restricted Hartree–Fock orbitals, with a frozen core and frozen natural orbitals, in x2c-TZVPPall, and MP2 adds the step to x2c-QZVPPall with diffuse functions, without extrapolating. Whatever the cluster leaves out, such as most of a molecule's binding by dispersion, stays the hybrid's. As a test of the cut, the change from r²SCAN+rVV10 to ωB97M-V in the barrier differs by 0.01 eV between cluster and slab, or 1% of that value. The lowest product has a cluster of its own, around its reacting atoms and any other changed bonds, which is cut from the surface before the step too. No test of that cut is given.", "zero_point_terms": "They are harmonic, from the vibrations of 15 atoms at and around the reacting bonds, with all the others held.", "warnings": "The optimiser's points go through the program's interface for dynamics, which can warn of a trajectory's energy whenever the search jumps to an unrelated structure. A real change of electronic state at a given structure shows against its single point, and is then listed as a doubt."}, "known_errors": ["Where 17 saddles from the same search were set against experiments, mostly for small molecules on silicon and metals, r²SCAN+rVV10's energy from the gas was off by 0.38 eV on average (70% of their mean size), and too low in 16. Against seven measured activation energies of eliminations from silanes, halodisilanes and germanes in the gas, r²SCAN+rVV10 with zero-point terms was off by 0.18 eV on average (8%), and missed our mark on the changes between like reactions (0.28 eV off, or about 100% of their mean size). On those molecules ωB97M-V (7%) and CCSD(T) (5%) met our marks. The highest step of one atom's removal didn't predict the measured activation energies of eight whole etches of Si and SiO₂, and missed our mark. Three of those, all by halogens or their atoms, had a stage for which no path to a stable product was found, and the other five were off by 0.8 eV on average (about 80%).", "In a random 44 steps with a whole barrier, a harder search from another seed moved that by a mean 0.04 eV (3%), and lowered no highest saddle by over 0.05 eV, but in two it found only a barrier 0.3 or 0.5 eV (5 or 48%) higher. Of eight with a partial or stray path, it lowered one by 1.05 eV (75% of those barriers' mean). Of 11 with no barrier, it gave a saddle in one. ", "Energies are electronic ones, extrapolated to no smearing, with no zero-point, thermal or entropy terms and no spin–orbit coupling. They hold for this slab and coverage, and the slab's size wasn't varied for this case.", "A lower adsorbed form may still lie nearby. "], "doubts": ["Some of these results are doubtful; see the notes after them."], "reacting_bonds": {"mechanism_searched": "The reacting Si atom gains F, and the O atom from which it parts gains H. The proton goes by way of a second HF, which takes it and gives up one of its own.", "site_and_mechanism": "by a relay", "bonds_to_form": ["Si85–F147", "F149–H148", "O77–H150"], "bonds_to_break": ["F147–H148", "F149–H150", "Si85–O77"]}, "outcome": "Three saddles were found on the path. On the way other bonds change, and later change back (in intermediate 1, O123–H143 and O136–H150 formed, and O136–H143 parted). A proton is held on the way by the surface's own O, so the surface helps this path as a base or a relay would. The relay gives its proton to a neighbouring silanol, which delivers it at saddle 3, without the relay. Over saddle 2 the five-coordinate Si pseudorotates, which puts the leaving O on its axis, while the relay moves to another silanol. ", "values": [{"quantity": "barrier", "definition": "The energy of saddle 2 less that of the adsorbed complex. It's the path's largest rise from a minimum to a later saddle. The path itself starts 0.11 eV above the latter, and no barrier between those two was calculated. Each method takes its own largest such value, among the sound states that it calculated, so in CCSD(T) on a cluster and ωB97M-V it's from the adsorbed complex to saddle 3.", "eV": {"r²SCAN+rVV10": 1.18, "CCSD(T) on a cluster": 1.39, "HSE06-D3(BJ)": 1.37, "rev-vdW-DF2": 1.25, "RPBE": 1.52, "ωB97M-V": 1.28}, "agreement": "The slab's 4 methods with dispersion span 0.19 eV, or 16% of r²SCAN+rVV10's value.", "zero_point_term_to_add_eV": {"r²SCAN+rVV10": 0.0}}, {"quantity": "saddle's energy from the gas", "definition": "The energy of saddle 2 less that of the reactants apart. It's negative where the saddle lies below the gas's level. Each method takes its own largest such value, among the sound states that it calculated, so in CCSD(T) on a cluster and ωB97M-V it's from the reactants apart to saddle 3.", "eV": {"r²SCAN+rVV10": -0.01, "CCSD(T) on a cluster": 0.41, "HSE06-D3(BJ)": 0.28, "rev-vdW-DF2": 0.15, "RPBE": 0.86, "ωB97M-V": 0.27}, "agreement": "The slab's 4 methods with dispersion lie on both sides of zero, and span 0.29 eV.", "zero_point_term_to_add_eV": {"r²SCAN+rVV10": 0.17}}, {"quantity": "reverse barrier", "definition": "The energy of saddle 2 less that of the path's end. It's the largest such rise on the way back from the path's end. Each method takes its own largest such value, among the sound states that it calculated, so in CCSD(T) on a cluster and ωB97M-V it's from the path's end to saddle 3.", "eV": {"r²SCAN+rVV10": 0.92, "CCSD(T) on a cluster": 1.08, "HSE06-D3(BJ)": 0.97, "rev-vdW-DF2": 0.88, "RPBE": 0.99, "ωB97M-V": 1.02}, "agreement": "The slab's 4 methods with dispersion span 0.14 eV, or 15% of r²SCAN+rVV10's value.", "zero_point_term_to_add_eV": {"r²SCAN+rVV10": -0.03}}, {"quantity": "largest rise", "definition": "Each method's own largest rise from one state to a later one, between the reactants and the products, among the states that it calculated. In r²SCAN+rVV10 it's from the adsorbed complex to saddle 2.", "eV": {"r²SCAN+rVV10": 1.18, "CCSD(T) on a cluster": 1.39, "HSE06-D3(BJ)": 1.37, "rev-vdW-DF2": 1.25, "RPBE": 1.52, "ωB97M-V": 1.28}, "agreement": "The slab's 4 methods with dispersion span 0.19 eV, or 16% of r²SCAN+rVV10's value.", "zero_point_term_to_add_eV": {"r²SCAN+rVV10": 0.0}}, {"quantity": "adsorption energy", "definition": "The energy of the adsorbed complex less that of the reactants apart. It's negative where the gas binds, before it reacts. Only places near the reacting sites were searched.", "eV": {"r²SCAN+rVV10": -1.19, "CCSD(T) on a cluster": -0.98, "HSE06-D3(BJ)": -1.09, "rev-vdW-DF2": -1.1, "RPBE": -0.66, "ωB97M-V": -1.01}, "agreement": "The slab's 4 methods with dispersion agree on the sign, and span 0.18 eV, or 15% of r²SCAN+rVV10's value. RPBE, without dispersion, has the same sign as r²SCAN+rVV10.", "zero_point_term_to_add_eV": {"r²SCAN+rVV10": 0.17}}, {"quantity": "reaction energy", "definition": "The energy of the products apart less that of the reactants apart. It's negative where the step releases energy. The surface after was relaxed from this path's end, and may not be in its lowest form.", "eV": {"r²SCAN+rVV10": -0.06, "CCSD(T) on a cluster": 0.08, "HSE06-D3(BJ)": 0.12, "rev-vdW-DF2": 0.09, "RPBE": 0.41, "ωB97M-V": 0.01}, "agreement": "The slab's 4 methods with dispersion disagree on the sign, and span 0.18 eV. RPBE, without dispersion, has the opposite sign to r²SCAN+rVV10. CCSD(T) on a cluster has the opposite sign to r²SCAN+rVV10.", "zero_point_term_to_add_eV": {"r²SCAN+rVV10": 0.1}}, {"quantity": "reaction energy to the lowest product found", "definition": "The same equation's energy, to the lowest product of a separate search over sites and conformers, which a learned potential proposed and DFT relaxed. No path to that product is given. This case's series take this value. Its route or site: by a relay. In it O77 is bonded to H150 and Si70; Si85 is bonded to F146, F147, O78 and O138; F147 is bonded to Si85; H150 is bonded to O77.", "eV": {"r²SCAN+rVV10": -0.4, "CCSD(T) on a cluster": -0.29, "HSE06-D3(BJ)": -0.22, "rev-vdW-DF2": -0.25, "RPBE": -0.04, "ωB97M-V": -0.33}, "agreement": "The slab's 4 methods with dispersion agree on the sign, and span 0.18 eV, or 45% of r²SCAN+rVV10's value. RPBE, without dispersion, has the same sign as r²SCAN+rVV10."}, {"quantity": "reaction energy before anything leaves", "definition": "The energy of the path's end less that of the reactants apart.", "eV": {"r²SCAN+rVV10": -0.93, "CCSD(T) on a cluster": -0.67, "HSE06-D3(BJ)": -0.69, "rev-vdW-DF2": -0.73, "RPBE": -0.13, "ωB97M-V": -0.75}, "agreement": "The slab's 4 methods with dispersion agree on the sign, and span 0.24 eV, or 26% of r²SCAN+rVV10's value. RPBE, without dispersion, has the same sign as r²SCAN+rVV10.", "zero_point_term_to_add_eV": {"r²SCAN+rVV10": 0.2}}, {"quantity": "desorption energy of what leaves", "definition": "The energy of the products apart less that of the path's end. It includes the surface's relaxation afterwards, and no barrier to it was searched for. In r²SCAN+rVV10 its surface after the step lies 0.34 eV above the lowest product found, so a better way to the gas may need up to that much less.", "eV": {"r²SCAN+rVV10": 0.86, "CCSD(T) on a cluster": 0.75, "HSE06-D3(BJ)": 0.81, "rev-vdW-DF2": 0.82, "RPBE": 0.53, "ωB97M-V": 0.76}, "agreement": "The slab's 4 methods with dispersion agree on the sign, and span 0.10 eV, or 12% of r²SCAN+rVV10's value. RPBE, without dispersion, has the same sign as r²SCAN+rVV10.", "zero_point_term_to_add_eV": {"r²SCAN+rVV10": -0.1}}], "rate_constants": {"about": "log₁₀ of rates in s⁻¹ over one saddle at one site, by harmonic transition-state theory. Each takes its method's energies, and r²SCAN+rVV10's quantum vibrations of the atoms that the zero-point terms cover, with those under 50 cm⁻¹ raised to that. The spread is that of the methods with dispersion. It isn't the whole error, since tunnelling, other paths, anharmonic motion and the other atoms' entropy are left out. None is given where a barrier is too low for the theory, or from a molecule that the method binds by under 3kT. They haven't been checked against measurements, and aren't rates of growth or etching.", "tables": [{"of": "From the adsorbed complex over saddle 2. The molecule can desorb instead, so this doesn't rank gases by how readily they react. In CCSD(T) on a cluster and ωB97M-V another of the path's rises is larger, so there the step can be slower than this.", "rates": [{"celsius": 25, "log10_per_second": {"r²SCAN+rVV10": -8.1, "CCSD(T) on a cluster": -10.7, "HSE06-D3(BJ)": -11.3, "rev-vdW-DF2": -9.3, "RPBE": -13.9, "ωB97M-V": -8.4}, "spread_in_decades": 3.2}, {"celsius": 250, "log10_per_second": {"r²SCAN+rVV10": 0.5, "CCSD(T) on a cluster": -1.0, "HSE06-D3(BJ)": -1.3, "rev-vdW-DF2": -0.2, "RPBE": -2.8, "ωB97M-V": 0.3}, "spread_in_decades": 1.8}, {"celsius": 600, "log10_per_second": {"r²SCAN+rVV10": 5.1, "CCSD(T) on a cluster": 4.2, "HSE06-D3(BJ)": 4.0, "rev-vdW-DF2": 4.7, "RPBE": 3.1, "ωB97M-V": 5.0}, "spread_in_decades": 1.1}]}, {"of": "Backwards from the path's end over saddle 2. The molecule can desorb instead, so this doesn't rank gases by how readily they react. In CCSD(T) on a cluster and ωB97M-V another of the path's rises is larger, so there the step can be slower than this.", "rates": [{"celsius": 25, "log10_per_second": {"r²SCAN+rVV10": -2.8, "CCSD(T) on a cluster": -4.5, "HSE06-D3(BJ)": -3.7, "rev-vdW-DF2": -2.2, "RPBE": -3.9, "ωB97M-V": -3.1}, "spread_in_decades": 2.3}, {"celsius": 250, "log10_per_second": {"r²SCAN+rVV10": 3.8, "CCSD(T) on a cluster": 2.7, "HSE06-D3(BJ)": 3.2, "rev-vdW-DF2": 4.1, "RPBE": 3.1, "ωB97M-V": 3.6}, "spread_in_decades": 1.4}, {"celsius": 600, "log10_per_second": {"r²SCAN+rVV10": 7.2, "CCSD(T) on a cluster": 6.6, "HSE06-D3(BJ)": 6.9, "rev-vdW-DF2": 7.4, "RPBE": 6.8, "ωB97M-V": 7.1}, "spread_in_decades": 0.8}]}]}, "states": {"about": "All of these are r²SCAN+rVV10's, unless a key names another method. An atom's number is its place in the cell, and a bonded neighbour is any atom within about 1.3 times the sum of the covalent radii, which at a saddle can be a mere contact. Energies count from the surface before the step, with any arriving gas far away. An imaginary wavenumber is from DFT's curvature along a direction that the optimiser's model gave, so its size is a lower limit. Stiff vibrations are the harmonic ones above 1300 cm⁻¹, of the atoms around the reacting bonds alone. A slab's gap and edges are those of the whole thin slab at its k-points, surface states and underside included, so they aren't the material's own. Where a molecule has no bound empty level, its LUMO is a state of its box. The dipole is the whole cell's, and is positive where its positive end is on top.", "in_order": [{"state": "the surface before the step", "is": "a minimum", "lengths_Å": {"Si85–O77": 1.61}, "stiff_vibrations_per_cm": [3361, 3546, 3589], "bonded_neighbours_Å": {"O77": "Si85 1.61, Si70 1.62", "Si85": "F146 1.59, O138 1.61, O78 1.61, O77 1.61"}, "bader_charges_e": {"O77": -1.68, "Si85": 3.36}, "gap_eV": {"r²SCAN+rVV10": 6.28, "HSE06-D3(BJ)": 7.47}, "band_edges_from_the_vacuum_eV": {"r²SCAN+rVV10": {"highest_filled": -8.2, "lowest_empty": -1.92}, "HSE06-D3(BJ)": {"highest_filled": -9.13, "lowest_empty": -1.66}}, "dipole_e_Å": -0.08, "angles_deg": {"Si85–O77–Si70": 142}}, {"state": "the first arriving gas", "is": "a molecule of HF", "lengths_Å": {"F147–H148": 0.92}, "stiff_vibrations_per_cm": [4095], "bonded_neighbours_Å": {"F147": "H148 0.92", "H148": "F147 0.92"}, "bader_charges_e": {"F147": -0.72, "H148": 0.72}, "homo_lumo_gap_eV": {"r²SCAN+rVV10": 9.73, "HSE06-D3(BJ)": 10.74}}, {"state": "the second arriving gas", "is": "a molecule of HF", "lengths_Å": {"F149–H150": 0.92}, "stiff_vibrations_per_cm": [4095], "bonded_neighbours_Å": {"F149": "H150 0.92", "H150": "F149 0.92"}, "bader_charges_e": {"F149": -0.72, "H150": 0.72}, "homo_lumo_gap_eV": {"r²SCAN+rVV10": 9.73, "HSE06-D3(BJ)": 10.74}}, {"state": "the adsorbed complex", "is": "a minimum off the path, the lowest that was found with the gas whole, which may lie at another site", "energy_eV": -1.19, "lengths_Å": {"F149–H148": 1.5, "F147–H148": 0.96, "F149–H150": 0.98, "H150–O136": 1.49, "F147–H139": 1.7}, "stiff_vibrations_per_cm": [2882, 3233, 3310, 3377, 3518], "bonded_neighbours_Å": {"O136": "H143 0.99, Si90 1.63", "H139": "O132 0.98", "F147": "H148 0.96", "H148": "F147 0.96", "F149": "H150 0.98", "H150": "F149 0.98"}, "bader_charges_e": {"O136": -1.49, "H139": 0.67, "F147": -0.78, "H148": 0.76, "F149": -0.76, "H150": 0.74, "sum over the atoms from the gas": -0.05}, "gap_eV": {"r²SCAN+rVV10": 6.47, "HSE06-D3(BJ)": 7.66}, "dipole_e_Å": -0.33}, {"state": "the path's start", "is": "a minimum", "energy_eV": -1.07, "lengths_Å": {"Si85–F147": 3.27, "F149–H148": 1.56, "O77–H150": 4.16, "F147–H148": 0.95, "F149–H150": 0.97, "Si85–O77": 1.61}}, {"state": "saddle 1", "is": "a saddle", "energy_eV": -0.62, "lengths_Å": {"Si85–F147": 1.92, "F149–H148": 1.11, "O77–H150": 3.78, "F147–H148": 1.17, "F149–H150": 1.21, "Si85–O77": 1.65}, "angles_deg": {"H148–F147–Si85": 118, "O77–Si85–F147": 90, "F147–H148–F149": 174, "H150–F149–H148": 102, "F149–H150–O77": 91, "Si85–O77–H150": 82}, "imaginary_wavenumber_per_cm": 233, "stiff_vibrations_per_cm": [1390, 1620, 2045, 2450, 3442, 3596], "bonded_neighbours_Å": {"O77": "Si70 1.61, Si85 1.65", "Si85": "F146 1.63, F147 1.92, O77 1.65, O138 1.65, O78 1.67", "F147": "H148 1.17, Si85 1.92", "H148": "F149 1.11, F147 1.17", "F149": "H148 1.11, H150 1.21", "H150": "O136 1.13, F149 1.21"}, "bader_charges_e": {"O77": -1.68, "Si85": 3.37, "F147": -0.82, "H148": 0.74, "F149": -0.74, "H150": 0.7}, "gap_eV": {"r²SCAN+rVV10": 6.39, "HSE06-D3(BJ)": 7.57}, "dipole_e_Å": -0.11, "other_bonds_since_the_reactants": "O136–H150 formed"}, {"state": "intermediate 1", "is": "a minimum", "energy_eV": -0.69, "lengths_Å": {"Si85–F147": 1.77, "F149–H148": 0.98, "O77–H150": 3.83, "F147–H148": 1.42, "F149–H150": 1.52, "Si85–O77": 1.66}, "other_bonds_since_the_reactants": "O123–H143 and O136–H150 formed, and O136–H143 parted"}, {"state": "saddle 2", "is": "a saddle", "energy_eV": -0.01, "lengths_Å": {"Si85–F147": 1.65, "F149–H148": 0.94, "O77–H150": 2.88, "F147–H148": 1.74, "F149–H150": 3.01, "Si85–O77": 1.75}, "angles_deg": {"H148–F147–Si85": 109, "O77–Si85–F147": 89, "F147–H148–F149": 154, "H150–F149–H148": 99, "F149–H150–O77": 83, "Si85–O77–H150": 87}, "imaginary_wavenumber_per_cm": 31, "stiff_vibrations_per_cm": [1684, 2531, 2967, 3655, 3734, 3833], "bonded_neighbours_Å": {"O77": "Si70 1.59, Si85 1.75", "Si85": "O78 1.64, O138 1.74, O77 1.75, F147 1.65, F146 1.65", "F147": "Si85 1.65", "H148": "F149 0.94", "F149": "H148 0.94", "H150": "O136 0.97"}, "bader_charges_e": {"O77": -1.66, "Si85": 3.38, "F147": -0.88, "H148": 0.74, "F149": -0.77, "H150": 0.65}, "gap_eV": {"r²SCAN+rVV10": 5.84, "HSE06-D3(BJ)": 7.07}, "dipole_e_Å": -0.02, "other_bonds_since_the_reactants": "O123–H143 and O136–H150 formed, and O136–H143 parted"}, {"state": "intermediate 2", "is": "a minimum", "energy_eV": -0.22, "lengths_Å": {"Si85–F147": 1.64, "F149–H148": 0.96, "O77–H150": 2.85, "F147–H148": 2.72, "F149–H150": 5.25, "Si85–O77": 1.77}, "other_bonds_since_the_reactants": "O123–H143 and O136–H150 formed, and O136–H143 parted"}, {"state": "saddle 3", "is": "a saddle", "energy_eV": -0.01, "lengths_Å": {"Si85–F147": 1.63, "F149–H148": 0.96, "O77–H150": 1.53, "F147–H148": 2.68, "F149–H150": 5.35, "Si85–O77": 1.86}, "angles_deg": {"H148–F147–Si85": 116, "O77–Si85–F147": 86, "F147–H148–F149": 104, "H150–F149–H148": 77, "F149–H150–O77": 69, "Si85–O77–H150": 112}, "imaginary_wavenumber_per_cm": 123, "stiff_vibrations_per_cm": [1683, 1966, 2395, 3310, 3566, 3647], "bonded_neighbours_Å": {"O77": "Si70 1.62, Si85 1.86", "Si85": "O78 1.62, O138 1.72, O77 1.86, F147 1.63, F146 1.64", "F147": "Si85 1.63", "H148": "F149 0.96", "F149": "H148 0.96", "H150": "O136 1.07"}, "bader_charges_e": {"O77": -1.6, "Si85": 3.38, "F147": -0.88, "H148": 0.74, "F149": -0.78, "H150": 0.67}, "gap_eV": {"r²SCAN+rVV10": 5.7, "HSE06-D3(BJ)": 6.94}, "dipole_e_Å": -0.25, "other_bonds_since_the_reactants": "O136–H150 formed"}, {"state": "the path's end", "is": "a minimum", "energy_eV": -0.93, "lengths_Å": {"Si85–F147": 1.58, "F149–H148": 0.98, "O77–H150": 0.97, "F147–H148": 2.76, "F149–H150": 5.71, "Si85–O77": 2.69}, "stiff_vibrations_per_cm": [2954, 3406, 3531, 3583, 3721], "bonded_neighbours_Å": {"O77": "H150 0.97, Si70 1.63", "Si85": "F147 1.58, F146 1.58, O78 1.59, O138 1.62", "F147": "Si85 1.58", "H148": "F149 0.98", "F149": "H148 0.98", "H150": "O77 0.97"}, "bader_charges_e": {"O77": -1.45, "Si85": 3.37, "F147": -0.88, "H148": 0.74, "F149": -0.78, "H150": 0.62}, "gap_eV": {"r²SCAN+rVV10": 6.41, "HSE06-D3(BJ)": 7.6}, "dipole_e_Å": -0.15}, {"state": "the surface after the step", "is": "a minimum", "lengths_Å": {"Si85–F147": 1.57, "O77–H150": 0.97, "Si85–O77": 2.58}, "stiff_vibrations_per_cm": [3510, 3583, 3700, 3844], "bonded_neighbours_Å": {"O77": "H150 0.97, Si70 1.64", "Si85": "F147 1.57, F146 1.58, O78 1.59, O138 1.64", "F147": "Si85 1.57", "H150": "O77 0.97"}, "bader_charges_e": {"O77": -1.45, "Si85": 3.38, "F147": -0.87, "H150": 0.62}, "gap_eV": {"r²SCAN+rVV10": 6.3, "HSE06-D3(BJ)": 7.47}, "band_edges_from_the_vacuum_eV": {"r²SCAN+rVV10": {"highest_filled": -7.93, "lowest_empty": -1.63}, "HSE06-D3(BJ)": {"highest_filled": -8.85, "lowest_empty": -1.39}}, "dipole_e_Å": 0.18}, {"state": "the leaving gas", "is": "a molecule of HF", "lengths_Å": {"F149–H148": 0.92}, "stiff_vibrations_per_cm": [4092], "bonded_neighbours_Å": {"H148": "F149 0.92", "F149": "H148 0.92"}, "bader_charges_e": {"H148": 0.72, "F149": -0.72}, "homo_lumo_gap_eV": {"r²SCAN+rVV10": 9.74, "HSE06-D3(BJ)": 10.74}}]}, "structures": {"about": "Positions in Å of the reacting groups and the atoms that hold them, with the vacuum along +z. The minima and saddles are r²SCAN+rVV10's. The slab is periodic in its plane, so two bonded atoms may be printed a cell apart.", "the path's start": "Si70 -5.94 9.00 12.51; O77 -4.90 10.10 13.10; O78 -2.66 11.30 13.74; Si85 -3.85 10.37 14.29; O136 -8.12 10.75 15.10; O138 -3.09 9.13 14.95; F146 -4.64 11.23 15.38; F147 -5.51 8.59 16.48; H148 -5.97 9.34 16.84; F149 -6.82 10.60 17.22; H150 -7.34 10.74 16.41", "saddle 1": "Si70 -5.93 9.01 12.54; O77 -4.93 10.09 13.21; O78 -2.70 11.17 13.72; Si85 -3.90 10.29 14.47; O136 -8.24 10.69 15.06; O138 -2.84 9.14 14.97; F146 -4.37 11.52 15.43; F147 -5.12 9.36 15.62; H148 -5.87 10.00 16.26; F149 -6.66 10.58 16.77; H150 -7.50 10.70 15.91", "saddle 2": "Si70 -5.90 9.09 12.52; O77 -4.97 10.23 13.13; O78 -2.69 11.05 13.58; Si85 -3.83 10.28 14.45; O136 -8.00 10.62 14.94; O138 -2.71 10.27 15.79; F146 -4.93 11.16 15.32; F147 -3.90 8.64 14.54; H148 -4.97 8.19 15.85; F149 -5.64 8.37 16.48; H150 -7.04 10.63 15.10", "saddle 3": "Si70 -5.97 9.01 12.58; O77 -5.37 10.24 13.46; O78 -2.92 10.93 13.47; Si85 -3.87 10.19 14.55; O136 -7.63 10.60 14.68; O138 -2.63 10.04 15.73; F146 -4.77 11.14 15.53; F147 -3.95 8.57 14.39; H148 -3.44 7.13 16.60; F149 -3.14 7.79 17.23; H150 -6.65 10.52 14.25", "the path's end": "Si70 -6.03 9.09 12.50; O77 -5.24 10.44 12.96; O78 -2.59 11.10 13.78; Si85 -3.36 10.24 14.87; O136 -7.94 10.65 14.86; O138 -2.35 9.96 16.11; F146 -4.60 11.04 15.46; F147 -3.77 8.81 14.38; H148 -3.50 7.09 16.52; F149 -3.15 7.71 17.19; H150 -5.82 11.06 13.41"}, "notes_on_the_results": {"doubts": ["At saddle 2 none of the step's own bonds is clearly forming or breaking: each is either well beyond a bond's length or little changed by the unstable mode, in which H148 moves most. So it's either a very loose saddle or that of another motion on the way, such as a group's turning. Values that rest on it are this path's, and a better path may lie lower."]}, "run_times": ["r²SCAN+rVV10 relaxation, with the learned potential PET-MAD choosing the steps, 21 runs (146 to 150 atoms): 40 to 539 s each on 16 vCPUs (AMD EPYC, AMD EPYC 9755, Intel Xeon, Intel Xeon 6975P-C).", "r²SCAN+rVV10 single point, with a search for lower electronic states, 37 runs (146 to 150 atoms): 53 to 158 s each on 16 vCPUs (AMD EPYC, AMD EPYC 9755, Intel Xeon, Intel Xeon Platinum 8375C).", "search for the lowest product with the learned potential PET-MAD and D3(BJ), 2 runs (148 to 150 atoms): 529 to 767 s each on 16 vCPUs (AMD EPYC).", "search for the step's paths with the learned potential PET-MAD and D3(BJ), 2 runs (150 atoms): 5,015 to 6,633 s each on 16 vCPUs (AMD EPYC, Intel Xeon).", "starts for a second search with the learned potential PET-MAD and D3(BJ), 2 runs (150 atoms): 381 to 390 s each on 8 vCPUs (AMD EPYC, Intel Xeon).", "searches for saddles and their ends with a learned potential, and not DFT, 2 runs (150 atoms): 61 to 69 s each on one shared H100.", "single points on a second search's paths with the learned potential PET-MAD and D3(BJ), 2 runs (150 atoms): 146 to 172 s each on 4 vCPUs (AMD EPYC, Intel Xeon).", "r²SCAN+rVV10 relaxation of a molecule in the DFT code, with the learned potential PET-MAD choosing the steps, 4 runs (2 atoms): 11 to 27 s each on 8 vCPUs (AMD EPYC, AMD EPYC 9755).", "r²SCAN+rVV10 single point of a molecule in the DFT code, with a search for lower electronic states, 4 runs (2 atoms): 17 to 26 s each on 8 vCPUs (AMD EPYC, AMD EPYC 9755).", "r²SCAN+rVV10 search for saddles and their ends in the DFT code, with the learned potential PET-MAD choosing the steps, 2 runs (150 atoms): 1,575 to 6,107 s each on 16 vCPUs (Intel Xeon).", "first guesses at the step's saddles with the learned potential PET-MAD and D3(BJ) (148 atoms): 573 s on 16 vCPUs (AMD EPYC).", "relaxations with a learned potential, and not DFT (148 atoms): 50 s on one shared H100.", "checks of the proposed structures with the learned potential PET-MAD and D3(BJ) (148 atoms): 17 s on 8 vCPUs (AMD EPYC).", "rev-vdW-DF2 single point, with a search for lower electronic states, 2 runs (146 to 148 atoms): 58 to 67 s each on 16 vCPUs (AMD EPYC, Intel Xeon).", "RPBE single point, with a search for lower electronic states, 2 runs (146 to 148 atoms): 30 to 33 s each on 16 vCPUs (AMD EPYC).", "HSE06-D3(BJ) single point, with a search for lower electronic states, 2 runs (146 to 148 atoms): 12 to 14 s each on one H200.", "ωB97M-V single point, with a search for lower electronic states, 2 runs (146 to 148 atoms): 24 to 30 s each on one H200.", "rev-vdW-DF2 single point of a molecule in the DFT code, with a search for lower electronic states, 4 runs (2 atoms): 9 to 45 s each on 8 vCPUs (AMD EPYC, AMD EPYC 9755, Intel Xeon).", "RPBE single point of a molecule in the DFT code, with a search for lower electronic states, 4 runs (2 atoms): 6 to 21 s each on 8 vCPUs (AMD EPYC, AMD EPYC 9755, Intel Xeon).", "HSE06-D3(BJ) single point of a molecule in the DFT code, with a search for lower electronic states, 4 runs (2 atoms): 12 to 31 s each on 8 vCPUs (AMD EPYC, AMD EPYC 9755, Intel Xeon).", "ωB97M-V single point of a molecule in the DFT code, with a search for lower electronic states, 4 runs (2 atoms): 30 to 111 s each on 8 vCPUs (AMD EPYC, AMD EPYC 9755, Intel Xeon).", "rev-vdW-DF2 single points on 5 structures in the DFT code, with a search for lower electronic states (150 atoms): 181 s on 16 vCPUs (AMD EPYC).", "RPBE single points on 5 structures in the DFT code, with a search for lower electronic states (150 atoms): 182 s on 16 vCPUs (AMD EPYC).", "HSE06-D3(BJ) single points on 5 structures in the DFT code, with a search for lower electronic states (150 atoms): 60 s on one H200.", "ωB97M-V single points on 5 structures in the DFT code, with a search for lower electronic states (150 atoms): 120 s on one H200.", "r²SCAN+rVV10 force constants by finite differences in the DFT code, 16 runs (146 to 150 atoms): 332 to 1,925 s each on 16 vCPUs (AMD EPYC, AMD EPYC 9755, Intel Xeon, Intel Xeon 6975P-C).", "r²SCAN+rVV10 force constants by finite differences in the DFT code, 4 runs (2 atoms): 25 to 58 s each on 8 vCPUs (AMD EPYC, AMD EPYC 9755).", "rev-vdW-DF2 single points on 4 structures in the DFT code, with a search for lower electronic states (150 atoms): 341 s on 16 vCPUs (Intel Xeon).", "RPBE single points on 4 structures in the DFT code, with a search for lower electronic states (150 atoms): 293 s on 16 vCPUs (Intel Xeon).", "HSE06-D3(BJ) single points on 4 structures in the DFT code, with a search for lower electronic states (150 atoms): 1,007 s on 16 vCPUs (AMD EPYC).", "ωB97M-V single points on 4 structures in the DFT code, with a search for lower electronic states (150 atoms): 7,839 s on 16 vCPUs (Intel Xeon).", "search for adsorbed complexes with the learned potential PET-MAD and D3(BJ), 4 runs (150 atoms): 730 to 1,335 s each on 16 vCPUs (AMD EPYC, AMD EPYC 9755).", "r²SCAN+rVV10 search for a saddle and its ends in the DFT code, with the learned potential PET-MAD choosing the steps, 3 runs (150 atoms): 602 to 884 s each on 16 vCPUs (AMD EPYC 9755).", "r²SCAN+rVV10 chain of points between two minima in the DFT code, with the learned potential PET-MAD choosing the steps (150 atoms): 2,270 s on 16 vCPUs (AMD EPYC 9755).", "rev-vdW-DF2 single points on 6 structures in the DFT code, with a search for lower electronic states (150 atoms): 780 s on 16 vCPUs (AMD EPYC 9755).", "RPBE single points on 6 structures in the DFT code, with a search for lower electronic states (150 atoms): 346 s on 16 vCPUs (AMD EPYC 9755).", "HSE06-D3(BJ) single points on 6 structures in the DFT code, with a search for lower electronic states (150 atoms): 80 s on one H100.", "ωB97M-V single points on 6 structures in the DFT code, with a search for lower electronic states (150 atoms): 157 s on one H100.", "single points of a molecule or a capped cluster in HSE06-D3(BJ), ωB97M-V, r²SCAN+rVV10, in a triple-zeta basis, in the DFT code, 11 runs (2 to 26 atoms): 3 to 62 s each on 8 vCPUs (AMD EPYC, AMD EPYC 9755).", "CCSD(T) of a molecule or a capped cluster in a triple-zeta basis, with MP2 in a quadruple-zeta one, in the DFT code, 7 runs (22 to 26 atoms): 111 to 287 s each on 32 vCPUs (AMD EPYC 9755).", "CCSD(T) of a molecule or a capped cluster in a triple-zeta basis, with MP2 in a quadruple-zeta one, in the DFT code, 2 runs (2 atoms): 4 to 8 s each on 8 vCPUs (AMD EPYC, AMD EPYC 9755).", "CCSD(T) of a molecule or a capped cluster in a triple-zeta basis, with MP2 in a quadruple-zeta one, in the DFT code, 2 runs (11 to 13 atoms): 47 to 65 s each on 16 vCPUs (AMD EPYC 9755, Intel Xeon)."]}